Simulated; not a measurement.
{"formula": "TiPt5Sb", "space_group": "P4/mmm", "property": "orbital make-up of the electronic states", "method": {"name": "r²SCAN, with Löwdin's projections of the states", "program": "our DFT code", "known_error": "In our tests on 61 crystals, our DFT code and VASP agreed within 0.05 eV on a centre and 1 point on a share nine times in ten, but another choice of orbitals often changes a share by 10 to 60% of itself, and typically moves a centre by 0.1 eV, or by 0.3 for an early metal's d and 0.7 for a metal's p."}, "notes": ["Our DFT code projects the states on free atoms' orbitals, made orthogonal by Löwdin's method, and our own script averages over energy, so counts and shares are approximate.", "A shell's centre is the mean energy of the middle 80% of its filled states, over all its element's atoms, and its marks are the means around their 10% and 90% points. Its count includes its share of the bonds, so a formally empty shell has one too.", "Energies are from the Fermi level, and states are counted down to −12 eV, or −17 for Ti 3d, Sb 5s and Sb 5p. A shell may have gaps between its marks, so its centre is a mean and needn't be a level. Weight in a distant band can pull a mark far out, and the centre too.", "Densities of states are of both spins, and are converged to about 5%, except beside narrow peaks and in dips. Those at the Fermi level are averaged over about 0.1 eV, so beside a steep edge they take in its tail.", "The rest of the states lies in shells that aren't named, such as most elements' outer s, or in no orbital, as between the atoms. Most metals' empty p shells aren't projected on, so their neighbours' counts and shares take in part of that weight.", "These states are calculated without spin–orbit coupling, which would split Pt 5d and Sb 5p."], "values": {"filled_shells": {"Ti 3d": {"electrons_per_atom": 2.7, "centre_eV": -3.45, "lower_mark_eV": -6.3, "upper_mark_eV": -0.8}, "Pt 5d": {"electrons_per_atom": 9.0, "centre_eV": -3.98, "lower_mark_eV": -6.3, "upper_mark_eV": -1.7}, "Sb 5s": {"electrons_per_atom": 1.6, "centre_eV": -10.69, "lower_mark_eV": -12.2, "upper_mark_eV": -3.8}, "Sb 5p": {"electrons_per_atom": 3.3, "centre_eV": -4.92, "lower_mark_eV": -7.6, "upper_mark_eV": -1.6}}, "states_at_the_fermi_level_per_eV_per_atom": 0.73, "mean_states_per_eV_per_atom_in_ranges_from_the_fermi_level": {"−1.5 to 0 eV": 0.43, "−0.3 to 0 eV": 0.48, "0 to 0.3 eV": 0.82, "0 to 1.5 eV": 0.94}, "shares_at_the_fermi_level_percent": {"Pt 5d": 40, "Ti 3d": 25, "Sb 5p": 4, "Sb 5s": 3, "the rest": 28}, "states_at_the_fermi_level_per_eV_per_atom_of_its_element": {"Ti 3d": 1.29, "Pt 5d": 0.41, "Sb 5s": 0.14, "Sb 5p": 0.22}}, "structure": {"cell": {"a": 3.954, "c": 7.6}, "sites": [["Ti", "1a", 0, 0, 0], ["Pt", "1c", 0.5, 0.5, 0], ["Pt", "4i", 0, 0.5, 0.2525], ["Sb", "1d", 0.5, 0.5, 0.5]], "relaxed_in": "r²SCAN", "starting_structure": "a calculated one, made by putting other elements into a structure from the Materials Project or the Crystallography Open Database and relaxing it with the learned potential PET-OMat"}, "ground_state": {"method": "r²SCAN", "program": "our DFT code", "energy_above_hull_meV_per_atom": 13, "magnetic_order": "none"}, "notes_on_the_results": {"notes": ["Within 1.5 eV of the Fermi level the density of states, per eV and atom and averaged over about 0.1 eV, is highest (1.30) at +1.20 eV. Within 1.5 eV of the Fermi level it is lowest (0.17) at −0.40 eV."]}, "run_times": {"this_property": ["Our DFT code, r²SCAN single point with density of states (7 atoms, 405 k-points, 2,601-point k-mesh for the density of states): 32 s on 4 vCPUs (AMD EPYC)."]}}